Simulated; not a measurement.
{"subject": "A step of wet etching: the Si–N bond of SiF₃–NHSiH₃, attacked in water by H₂SO₄, with 3 further water molecules", "context": "The cluster is a free molecule that stands for one site of silicon nitride, with no lattice to hold it. The etchant is met in hot sulfuric acid. Clusters and etchants are crossed systematically, so this needn't be a workable etch, and one step's rate isn't a film's etch rate.", "cluster_smiles": "F[Si:1](F)(F)[NH:2][SiH3]", "etchant_smiles": "[OH:3]S(O)(=O)=O", "numbered_atoms": "1 is the centre, 2 leaves it, and 3 or an atom like it attacks. Protons on N, O, S and halogens are free to move, so the names are of the starting forms.", "total_charge": 0, "method": {"search": "A learned potential (OrbMol-v2), with a correction for the solvent that we fitted to DFT, searched at random for the complexes, intermediates and saddles, with protons passing directly or by way of the other molecules. It kept only paths on which the named etchant breaks the named bond, though a water may bind the centre too, and which leave the cluster's other bonds whole. So an attack by another of the molecules, on another bond or on a capping group may be faster. Most of that search ran on a quicker network that we taught to copy the potential, which then refined the lowest. All structures are closed shells, so no path by way of radicals, or of the solid's own electrons and holes, was searched.", "structures_and_vibrations": "B3LYP-D4 in PySCF, in a C-PCM continuum of water with SMD's radii (but at least 2 Å for metals), then converged the lowest candidates, followed each saddle downhill to both its ends by relaxations in short steps, and gave the vibrations, by differences of its forces. Its basis is def2-SVP on H to F, and def2-TZVP on heavier atoms without the main groups' f functions, with diffuse functions on N, chalcogens and halogens. Every structure, vibration and energy here is from DFT or beyond. ", "energies": "Final energies are single points by PySCF, in the def2-TZVPD basis with density fitting, in SMD's continuum of water at 25 °C, with SMD18's radii for Br and I and at least 2 Å for each metal. Elements past Kr have def2's scalar-relativistic core potentials, and there is no other relativity, no spin–orbit coupling and no counterpoise correction. The second continuum is C-PCM, with 1.2 times the van der Waals radii (1.32 Å for H, and at least 2.4 Å for metals) and no surface tensions. The values in a vacuum are on the same structures. There most ions with two or more negative charges don't bind their last electrons, which only the basis holds in. CCSD(T) is a composite estimate of its basis limit in a vacuum, with ωB97M-V's solvation energy added: Hartree–Fock in quadruple zeta, MP2's correlation extrapolated from triple and quadruple zeta (both by PySCF), and Psi4's DLPNO-CCSD(T) less its local MP2 in triple zeta, with its normal cut-offs, but for a tight one on pairs and looser ones on triples. The bases are jun-cc-pV(n+d)Z for H, B to F and Al to Cl, cc-pwCVnZ for the d block, and aug-cc-pwCVnZ less its highest diffuse shell for the heavier p block, with core potentials from Cu on. The d block's outer cores and the heavier p block's d shells are correlated, and other cores are frozen. On 14 small reactions of ours, the local approximation was 0.014 eV (0.6% of their mean size) from canonical CCSD(T) on average, and at most 0.04 eV (3%), and bound every complex a little too weakly.", "charges_and_bond_orders": "Charges, Wiberg's bond orders (both in intrinsic atomic orbitals) and frontier levels are ωB97M-V's in SMD. Atoms are numbered by their lines in that point's own structure, and angles are in degrees.", "free_energies": "A free energy adds to each method's energy the zero-point and thermal terms of a rigid rotor and harmonic oscillator, with Grimme's free-rotor entropy for soft modes, at 1 mol/L. Each state is the lowest arrangement that was found for it, with no symmetry number or entropy of conformers, so values are for one bond. Changes of conformer and of hydrogen bonds, the moves of protons away from an intermediate's centre or within the reactants' and products' complexes, and a metal's uptake of water are all taken to be fast.", "barriers_and_rates": "The barrier is the largest rise in free energy along the path, from the separate reactants, their complex, or any intermediate that is reached before that rise's top. B3LYP-D4, with estimated thermal terms, judges which minima off the path are so reached. But where such a minimum seemed deep enough to raise the barrier, and its way in lay within about 30 kJ/mol of that top, ωB97M-V at 25 °C settles it for all methods. Every method's barrier is along the path that is lowest by ωB97M-V, which needn't be its own lowest. Rates are Eyring's, with no tunnelling or recrossing. The continuum is that of pure water at 25 °C at every temperature, which is a rough stand-in for a hot or concentrated bath, and its own entropy is counted in the energy. Bringing molecules together costs a gas's entropy here, so a barrier from the separate reactants probably grows too fast with temperature, by roughly 15 kJ/mol in 100 K, and these rates give no reliable activation energy."}, "known_errors": "These calculations missed their check against measurements, in every method. On 31 measured rates of molecules in water, ωB97M-V's barriers are 13 kJ/mol (17%) off on average, which is over a hundredfold in rate. It orders 49 of 53 clearly different pairs of molecules' rates rightly, but its differences are about as far off as the measured ones are large. Against 19 etch rates of Si, Ge and their compounds, each taken as one site's barrier, it's 27 kJ/mol (30%) off, and orders only 16 of 21 clear pairs rightly, so it doesn't predict selectivities. Its 22 activation energies are 30 kJ/mol (51%) too low on average. No molecule tested an oxidation, fluoride's attack on Si, or any bond of Si or Ge but Si–O, and nothing tested HfO₂, ZrO₂, a low-k film or any III–V compound but AlN. For Si–N bonds, ωB97M-V's barriers are 38 kJ/mol (40%) too low on average against six etch rates of silicon nitride, and they wrongly make it faster than silica in dilute HF. In our own tests, three new searches in place of the one, with an earlier and less thorough way of following them up, moved 102 barriers by 4 kJ/mol (6%) on average, 13 of them by over 10, and by at most 26. Converging and vibrating the structures again in a triple-zeta basis on every atom moved 21 smaller cases' barriers by 1.2 kJ/mol (1.4%) on average, and by at most 4. The forces leave out the grid's response. Adding it, on a finer grid, moved 34 structures' free energies by 0.3 kJ/mol on average (0.4% of a typical barrier), and by at most 3.", "separate_reactants": {"about": "The zero of every level is the cluster alone at 1 mol/L, and the etchant together with its waters at 1 mol/L, each in the continuum. That leaves out the coming together of HSO₄⁻ and H₃O⁺ from a dilute bath, whose free energy is +21 kJ/mol by ωB97M-V at 1 mol/L, from three waters round each.", "cluster": {"centre": "Si2", "centre's_charge": 2.09, "centre's_neighbours": [{"atoms": "Si2–N5", "group": "NH(Si), which leaves", "length_ang": 1.665, "bond_order": 0.86, "charge": -1.22, "hydrogen_bonds_accepted": 0}, {"atoms": "Si2–F1", "group": "F", "length_ang": 1.595, "bond_order": 0.65, "charge": -0.57, "hydrogen_bonds_accepted": 0, "angle_from_the_leaving_atom": 115}, {"atoms": "Si2–F3", "group": "F", "length_ang": 1.59, "bond_order": 0.65, "charge": -0.57, "hydrogen_bonds_accepted": 0, "angle_from_the_leaving_atom": 111}, {"atoms": "Si2–F4", "group": "F", "length_ang": 1.592, "bond_order": 0.65, "charge": -0.57, "hydrogen_bonds_accepted": 0, "angle_from_the_leaving_atom": 113}], "highest_filled_eV": -10.574, "lowest_empty_eV": 0.729, "imaginary_modes_counted_as_real_per_cm": ["52i"]}, "etchant_with_its_waters": {"molecules": "HSO₄⁻ + H₃O⁺ + 2 H₂O", "highest_filled_eV": -10.471, "imaginary_modes_counted_as_real_per_cm": ["7i"]}}, "mechanism": "associative: the centre takes a new group, and the bond breaks afterwards", "lowest_path_found": [{"point": "the reactants' complex", "molecules": "Si₂H₄NF₃ + HSO₄⁻ + H₃O⁺ + 2 H₂O", "free_energy_at_25_C_kJ_per_mol": {"ωB97M-V": 31.2, "PBE0-D3(BJ)": 30.2, "r²SCAN-D4": 29.0, "LC-ωPBE-D3(BJ)": 32.9, "ωB97M-V in C-PCM": 31.4}, "energy_without_thermal_terms_by_ωB97M-V_kJ_per_mol": -28.9, "centre": "Si2", "centre's_charge": 2.07, "centre's_neighbours": [{"atoms": "Si2–N5", "group": "NH(Si), which leaves", "length_ang": 1.676, "bond_order": 0.84, "charge": -1.22, "hydrogen_bonds_accepted": 1}, {"atoms": "Si2–F1", "group": "F", "length_ang": 1.59, "bond_order": 0.66, "charge": -0.57, "hydrogen_bonds_accepted": 0, "angle_from_the_leaving_atom": 115}, {"atoms": "Si2–F3", "group": "F", "length_ang": 1.59, "bond_order": 0.66, "charge": -0.56, "hydrogen_bonds_accepted": 0, "angle_from_the_leaving_atom": 115}, {"atoms": "Si2–F4", "group": "F", "length_ang": 1.594, "bond_order": 0.65, "charge": -0.57, "hydrogen_bonds_accepted": 0, "angle_from_the_leaving_atom": 109}]}, {"point": "saddle 1", "what": "Between the two ends of its descents, Si2–O10 forms.", "unstable_mode_per_cm": "128i", "that_mode_mostly_changes": ["Si2–O10"], "free_energy_at_25_C_kJ_per_mol": {"ωB97M-V": 40.6, "PBE0-D3(BJ)": 43.8, "r²SCAN-D4": 40.0, "LC-ωPBE-D3(BJ)": 43.9, "ωB97M-V in C-PCM": 41.2}, "energy_without_thermal_terms_by_ωB97M-V_kJ_per_mol": -26.2, "centre": "Si2", "centre's_charge": 2.01, "centre's_neighbours": [{"atoms": "Si2–N5", "group": "NH(Si), which leaves", "length_ang": 1.703, "bond_order": 0.79, "charge": -1.19, "hydrogen_bonds_accepted": 1}, {"atoms": "Si2–F1", "group": "F", "length_ang": 1.63, "bond_order": 0.58, "charge": -0.6, "hydrogen_bonds_accepted": 0, "angle_from_the_leaving_atom": 99}, {"atoms": "Si2–F3", "group": "F", "length_ang": 1.599, "bond_order": 0.65, "charge": -0.57, "hydrogen_bonds_accepted": 0, "angle_from_the_leaving_atom": 122}, {"atoms": "Si2–F4", "group": "F", "length_ang": 1.598, "bond_order": 0.64, "charge": -0.57, "hydrogen_bonds_accepted": 0, "angle_from_the_leaving_atom": 120}, {"atoms": "Si2–O10", "group": "O(S)", "length_ang": 2.271, "bond_order": 0.22, "charge": -0.97, "hydrogen_bonds_accepted": 0, "angle_from_the_leaving_atom": 80}]}, {"point": "intermediate 1", "what": "an adduct", "molecules": "Si₂H₅NSO₄F₃⁻ + H₃O⁺ + 2 H₂O", "free_energy_at_25_C_kJ_per_mol": {"ωB97M-V": 30.5, "PBE0-D3(BJ)": 34.1, "r²SCAN-D4": 30.8, "LC-ωPBE-D3(BJ)": 31.0, "ωB97M-V in C-PCM": 32.1}, "energy_without_thermal_terms_by_ωB97M-V_kJ_per_mol": -35.6, "centre": "Si2", "centre's_charge": 1.97, "centre's_neighbours": [{"atoms": "Si2–N5", "group": "NH(Si), which leaves", "length_ang": 1.7, "bond_order": 0.81, "charge": -1.2, "hydrogen_bonds_accepted": 0}, {"atoms": "Si2–F1", "group": "F", "length_ang": 1.667, "bond_order": 0.55, "charge": -0.63, "hydrogen_bonds_accepted": 0, "angle_from_the_leaving_atom": 95}, {"atoms": "Si2–F3", "group": "F", "length_ang": 1.624, "bond_order": 0.61, "charge": -0.59, "hydrogen_bonds_accepted": 0, "angle_from_the_leaving_atom": 125}, {"atoms": "Si2–F4", "group": "F", "length_ang": 1.641, "bond_order": 0.57, "charge": -0.58, "hydrogen_bonds_accepted": 1, "angle_from_the_leaving_atom": 122}, {"atoms": "Si2–O11", "group": "O(S)", "length_ang": 1.909, "bond_order": 0.39, "charge": -0.93, "hydrogen_bonds_accepted": 0, "angle_from_the_leaving_atom": 86}]}, {"point": "saddle 2", "what": "Between the two ends of its descents, H20 moves from O13 to N5.", "unstable_mode_per_cm": "817i", "that_mode_mostly_changes": ["N5–H20", "O13–H20"], "free_energy_at_25_C_kJ_per_mol": {"ωB97M-V": 36.1, "PBE0-D3(BJ)": 33.3, "r²SCAN-D4": 29.0, "LC-ωPBE-D3(BJ)": 31.9, "ωB97M-V in C-PCM": 30.7}, "energy_without_thermal_terms_by_ωB97M-V_kJ_per_mol": -24.9, "centre": "Si2", "centre's_charge": 2.0, "centre's_neighbours": [{"atoms": "Si2–N5", "group": "NH(Si), which leaves", "length_ang": 1.772, "bond_order": 0.65, "charge": -1.1, "hydrogen_bonds_accepted": 1}, {"atoms": "Si2–F1", "group": "F", "length_ang": 1.618, "bond_order": 0.62, "charge": -0.58, "hydrogen_bonds_accepted": 0, "angle_from_the_leaving_atom": 121}, {"atoms": "Si2–F3", "group": "F", "length_ang": 1.621, "bond_order": 0.62, "charge": -0.59, "hydrogen_bonds_accepted": 0, "angle_from_the_leaving_atom": 122}, {"atoms": "Si2–F4", "group": "F", "length_ang": 1.665, "bond_order": 0.55, "charge": -0.63, "hydrogen_bonds_accepted": 0, "angle_from_the_leaving_atom": 93}, {"atoms": "Si2–O11", "group": "O(S)", "length_ang": 1.841, "bond_order": 0.44, "charge": -0.94, "hydrogen_bonds_accepted": 0, "angle_from_the_leaving_atom": 85}], "other_changing_bonds": [{"atoms": "N5–H20", "length_ang": 1.351, "bond_order": 0.37}, {"atoms": "O13–H20", "length_ang": 1.178, "bond_order": 0.46}]}, {"point": "intermediate 2", "what": "an adduct", "molecules": "Si₂H₅NSO₄F₃⁻ + H₃O⁺ + 2 H₂O", "free_energy_at_25_C_kJ_per_mol": {"ωB97M-V": -0.3, "PBE0-D3(BJ)": 0.6, "r²SCAN-D4": -4.1, "LC-ωPBE-D3(BJ)": -4.2, "ωB97M-V in C-PCM": 1.5}, "energy_without_thermal_terms_by_ωB97M-V_kJ_per_mol": -70.2, "centre": "Si2", "centre's_charge": 2.01, "centre's_neighbours": [{"atoms": "Si2–N5", "group": "NH₂(Si), which leaves", "length_ang": 1.942, "bond_order": 0.46, "charge": -0.94, "hydrogen_bonds_accepted": 0}, {"atoms": "Si2–F1", "group": "F", "length_ang": 1.623, "bond_order": 0.61, "charge": -0.59, "hydrogen_bonds_accepted": 0, "angle_from_the_leaving_atom": 88}, {"atoms": "Si2–F3", "group": "F", "length_ang": 1.652, "bond_order": 0.58, "charge": -0.61, "hydrogen_bonds_accepted": 0, "angle_from_the_leaving_atom": 179}, {"atoms": "Si2–F4", "group": "F", "length_ang": 1.623, "bond_order": 0.61, "charge": -0.59, "hydrogen_bonds_accepted": 0, "angle_from_the_leaving_atom": 88}, {"atoms": "Si2–O11", "group": "O(S)", "length_ang": 1.675, "bond_order": 0.64, "charge": -0.95, "hydrogen_bonds_accepted": 0, "angle_from_the_leaving_atom": 84}]}, {"point": "held point 1", "what": "No lower saddle was found for this part, in which Si2–N5 breaks. In its place this is the structure relaxed with Si2–N5 held apart, from which DFT falls to the bonded side when it's let go.", "force_left_on_that_bond_eV_per_ang": 0.1, "free_energy_at_25_C_kJ_per_mol": {"ωB97M-V": 27.1, "PBE0-D3(BJ)": 30.6, "r²SCAN-D4": 21.9, "LC-ωPBE-D3(BJ)": 31.1, "ωB97M-V in C-PCM": 21.5}, "energy_without_thermal_terms_by_ωB97M-V_kJ_per_mol": -22.7, "centre": "Si2", "centre's_charge": 2.13, "centre's_neighbours": [{"atoms": "Si2–N5", "group": "NH₂(Si), which leaves", "length_ang": 3.417, "bond_order": 0.03, "charge": -1.03, "hydrogen_bonds_accepted": 0}, {"atoms": "Si2–F1", "group": "F", "length_ang": 1.577, "bond_order": 0.67, "charge": -0.56, "hydrogen_bonds_accepted": 0, "angle_from_the_leaving_atom": 73}, {"atoms": "Si2–F3", "group": "F", "length_ang": 1.578, "bond_order": 0.67, "charge": -0.56, "hydrogen_bonds_accepted": 0, "angle_from_the_leaving_atom": 74}, {"atoms": "Si2–F4", "group": "F", "length_ang": 1.584, "bond_order": 0.67, "charge": -0.56, "hydrogen_bonds_accepted": 0, "angle_from_the_leaving_atom": 180}, {"atoms": "Si2–O7", "group": "O(S)", "length_ang": 1.607, "bond_order": 0.75, "charge": -0.96, "hydrogen_bonds_accepted": 0, "angle_from_the_leaving_atom": 69}]}, {"point": "the products' complex", "molecules": "SiHSO₅F₃²⁻ + SiH₆N⁺ + H₃O⁺ + H₂O", "free_energy_at_25_C_kJ_per_mol": {"ωB97M-V": -34.3, "PBE0-D3(BJ)": -29.6, "r²SCAN-D4": -37.2, "LC-ωPBE-D3(BJ)": -36.9, "ωB97M-V in C-PCM": -36.2}, "energy_without_thermal_terms_by_ωB97M-V_kJ_per_mol": -103.4, "centre": "Si2", "centre's_charge": 2.0, "centre's_neighbours": [{"atoms": "Si2–N5", "group": "NH₃(Si), which leaves", "length_ang": 3.606, "bond_order": 0, "charge": -0.78, "hydrogen_bonds_accepted": 0}, {"atoms": "Si2–F1", "group": "F", "length_ang": 1.63, "bond_order": 0.61, "charge": -0.59, "hydrogen_bonds_accepted": 0}, {"atoms": "Si2–F3", "group": "F", "length_ang": 1.674, "bond_order": 0.53, "charge": -0.64, "hydrogen_bonds_accepted": 0}, {"atoms": "Si2–F4", "group": "F", "length_ang": 1.715, "bond_order": 0.48, "charge": -0.61, "hydrogen_bonds_accepted": 1}, {"atoms": "Si2–O11", "group": "O(S)", "length_ang": 1.7, "bond_order": 0.61, "charge": -0.95, "hydrogen_bonds_accepted": 0}, {"atoms": "Si2–O14", "group": "OH", "length_ang": 1.666, "bond_order": 0.7, "charge": -0.89, "hydrogen_bonds_accepted": 1}]}], "barrier": {"at_25_C_kJ_per_mol": {"ωB97M-V": 57.4, "PBE0-D3(BJ)": 49.9, "r²SCAN-D4": 50.3, "LC-ωPBE-D3(BJ)": 62.0, "ωB97M-V in C-PCM": 57.1}, "range_over_the_methods_kJ_per_mol": 12.1, "that_range_as_percent_of_ωB97M-V's_barrier": 21, "by_ωB97M-V_it_runs": "from intermediate 4, a side well that is reached more easily than that top, to held point 1", "its_parts_by_ωB97M-V_kJ_per_mol": {"energy_in_a_vacuum": 48.8, "the_continuum": 33.9, "zero_point_energy": -16.8, "thermal_enthalpy": 5.4, "minus_T_times_entropy": -13.9}, "the_same_rise_by_the_structures'_B3LYP-D4_kJ_per_mol": 41.0}, "rates": [{"celsius": 25, "barrier_by_ωB97M-V_kJ_per_mol": 57.4, "log10_of_the_rate_per_second_with_1_mol_per_L_of_etchant_with_its_parts_together": {"ωB97M-V": 2.7, "PBE0-D3(BJ)": 4.1, "r²SCAN-D4": 4.0, "LC-ωPBE-D3(BJ)": 1.9, "ωB97M-V in C-PCM": 2.8}}, {"celsius": 80, "barrier_by_ωB97M-V_kJ_per_mol": 55.5, "log10_of_the_rate_per_second_with_1_mol_per_L_of_etchant_with_its_parts_together": {"ωB97M-V": 4.7, "PBE0-D3(BJ)": 4.8, "r²SCAN-D4": 5.3, "LC-ωPBE-D3(BJ)": 4.0, "ωB97M-V in C-PCM": 4.7}}, {"celsius": 160, "barrier_by_ωB97M-V_kJ_per_mol": 67.0, "log10_of_the_rate_per_second_with_1_mol_per_L_of_etchant_with_its_parts_together": {"ωB97M-V": 4.9, "PBE0-D3(BJ)": 4.5, "r²SCAN-D4": 4.9, "LC-ωPBE-D3(BJ)": 4.5, "ωB97M-V in C-PCM": 4.8}}], "other_minima": [{"point": "intermediate 3", "what": "an adduct", "molecules": "Si₂H₇NSO₅F₃⁻ + H₃O⁺ + H₂O", "free_energy_at_25_C_kJ_per_mol": {"ωB97M-V": -19.7, "PBE0-D3(BJ)": -12.3, "r²SCAN-D4": -19.1, "LC-ωPBE-D3(BJ)": -24.5, "ωB97M-V in C-PCM": -16.5}, "energy_without_thermal_terms_by_ωB97M-V_kJ_per_mol": -98.5, "centre": "Si2", "centre's_charge": 1.94, "centre's_neighbours": [{"atoms": "Si2–N5", "group": "NH₂(Si), which leaves", "length_ang": 1.936, "bond_order": 0.46, "charge": -0.94, "hydrogen_bonds_accepted": 0}, {"atoms": "Si2–F1", "group": "F", "length_ang": 1.682, "bond_order": 0.52, "charge": -0.59, "hydrogen_bonds_accepted": 1, "angle_from_the_leaving_atom": 89}, {"atoms": "Si2–F3", "group": "F", "length_ang": 1.66, "bond_order": 0.56, "charge": -0.62, "hydrogen_bonds_accepted": 0, "angle_from_the_leaving_atom": 177}, {"atoms": "Si2–F4", "group": "F", "length_ang": 1.668, "bond_order": 0.54, "charge": -0.63, "hydrogen_bonds_accepted": 0, "angle_from_the_leaving_atom": 88}, {"atoms": "Si2–O11", "group": "O(S)", "length_ang": 1.782, "bond_order": 0.5, "charge": -0.95, "hydrogen_bonds_accepted": 0, "angle_from_the_leaving_atom": 86}, {"atoms": "Si2–O14", "group": "OH₂", "length_ang": 1.893, "bond_order": 0.4, "charge": -0.69, "hydrogen_bonds_accepted": 0, "angle_from_the_leaving_atom": 87}]}, {"point": "intermediate 4", "what": "an adduct", "molecules": "Si₂H₉NO₂F₃⁺ + HSO₄⁻ + H₂O", "free_energy_at_25_C_kJ_per_mol": {"ωB97M-V": -30.2, "PBE0-D3(BJ)": -19.3, "r²SCAN-D4": -28.4, "LC-ωPBE-D3(BJ)": -30.9, "ωB97M-V in C-PCM": -35.6}, "energy_without_thermal_terms_by_ωB97M-V_kJ_per_mol": -105.4, "centre": "Si2", "centre's_charge": 1.96, "centre's_neighbours": [{"atoms": "Si2–N5", "group": "NH₂(Si), which leaves", "length_ang": 1.921, "bond_order": 0.48, "charge": -0.93, "hydrogen_bonds_accepted": 0}, {"atoms": "Si2–F1", "group": "F", "length_ang": 1.687, "bond_order": 0.49, "charge": -0.6, "hydrogen_bonds_accepted": 1, "angle_from_the_leaving_atom": 90}, {"atoms": "Si2–F3", "group": "F", "length_ang": 1.657, "bond_order": 0.55, "charge": -0.62, "hydrogen_bonds_accepted": 0, "angle_from_the_leaving_atom": 91}, {"atoms": "Si2–F4", "group": "F", "length_ang": 1.656, "bond_order": 0.56, "charge": -0.62, "hydrogen_bonds_accepted": 0, "angle_from_the_leaving_atom": 91}, {"atoms": "Si2–O13", "group": "OH₂", "length_ang": 1.806, "bond_order": 0.49, "charge": -0.7, "hydrogen_bonds_accepted": 0, "angle_from_the_leaving_atom": 176}, {"atoms": "Si2–O14", "group": "OH₂", "length_ang": 1.881, "bond_order": 0.41, "charge": -0.69, "hydrogen_bonds_accepted": 0, "angle_from_the_leaving_atom": 86}]}, {"point": "intermediate 5", "what": "an adduct", "molecules": "Si₂H₈NO₂F₃ + HSO₄⁻ + H₃O⁺", "free_energy_at_25_C_kJ_per_mol": {"ωB97M-V": -20.0, "PBE0-D3(BJ)": -13.8, "r²SCAN-D4": -23.3, "LC-ωPBE-D3(BJ)": -23.3, "ωB97M-V in C-PCM": -20.7}, "energy_without_thermal_terms_by_ωB97M-V_kJ_per_mol": -97.0, "centre": "Si2", "centre's_charge": 1.95, "centre's_neighbours": [{"atoms": "Si2–N5", "group": "NH₂(Si), which leaves", "length_ang": 1.927, "bond_order": 0.47, "charge": -0.93, "hydrogen_bonds_accepted": 0}, {"atoms": "Si2–F1", "group": "F", "length_ang": 1.704, "bond_order": 0.48, "charge": -0.6, "hydrogen_bonds_accepted": 1, "angle_from_the_leaving_atom": 89}, {"atoms": "Si2–F3", "group": "F", "length_ang": 1.671, "bond_order": 0.53, "charge": -0.63, "hydrogen_bonds_accepted": 0, "angle_from_the_leaving_atom": 91}, {"atoms": "Si2–F4", "group": "F", "length_ang": 1.674, "bond_order": 0.54, "charge": -0.63, "hydrogen_bonds_accepted": 0, "angle_from_the_leaving_atom": 90}, {"atoms": "Si2–O13", "group": "OH₂", "length_ang": 1.875, "bond_order": 0.42, "charge": -0.68, "hydrogen_bonds_accepted": 0, "angle_from_the_leaving_atom": 178}, {"atoms": "Si2–O14", "group": "OH", "length_ang": 1.751, "bond_order": 0.53, "charge": -0.81, "hydrogen_bonds_accepted": 1, "angle_from_the_leaving_atom": 93}], "imaginary_modes_counted_as_real_per_cm": ["45i"]}, {"point": "intermediate 6", "what": "an adduct", "molecules": "Si₂H₆NOF₃ + HSO₄⁻ + H₃O⁺ + H₂O", "free_energy_at_25_C_kJ_per_mol": {"ωB97M-V": -2.2, "PBE0-D3(BJ)": -1.5, "r²SCAN-D4": -5.7, "LC-ωPBE-D3(BJ)": -4.9, "ωB97M-V in C-PCM": -2.3}, "energy_without_thermal_terms_by_ωB97M-V_kJ_per_mol": -76.8, "centre": "Si2", "centre's_charge": 2.02, "centre's_neighbours": [{"atoms": "Si2–N5", "group": "NH₂(Si), which leaves", "length_ang": 1.942, "bond_order": 0.46, "charge": -0.95, "hydrogen_bonds_accepted": 0}, {"atoms": "Si2–F1", "group": "F", "length_ang": 1.626, "bond_order": 0.6, "charge": -0.58, "hydrogen_bonds_accepted": 0, "angle_from_the_leaving_atom": 87}, {"atoms": "Si2–F3", "group": "F", "length_ang": 1.662, "bond_order": 0.57, "charge": -0.62, "hydrogen_bonds_accepted": 0, "angle_from_the_leaving_atom": 178}, {"atoms": "Si2–F4", "group": "F", "length_ang": 1.641, "bond_order": 0.58, "charge": -0.58, "hydrogen_bonds_accepted": 1, "angle_from_the_leaving_atom": 87}, {"atoms": "Si2–O14", "group": "OH", "length_ang": 1.659, "bond_order": 0.7, "charge": -0.87, "hydrogen_bonds_accepted": 1, "angle_from_the_leaving_atom": 88}]}], "ways_into_side_wells": [{"from": "intermediate 2", "to": "intermediate 3", "point": "saddle 3", "what": "Between the two ends of its descents, Si2–O14 forms.", "unstable_mode_per_cm": "78i", "that_mode_mostly_changes": ["Si2–O14"], "free_energy_at_25_C_kJ_per_mol": {"ωB97M-V": 13.4, "PBE0-D3(BJ)": 19.4, "r²SCAN-D4": 12.2, "LC-ωPBE-D3(BJ)": 12.9, "ωB97M-V in C-PCM": 10.8}, "energy_without_thermal_terms_by_ωB97M-V_kJ_per_mol": -59.6, "centre": "Si2", "centre's_charge": 2.0, "centre's_neighbours": [{"atoms": "Si2–N5", "group": "NH₂(Si), which leaves", "length_ang": 1.931, "bond_order": 0.47, "charge": -0.94, "hydrogen_bonds_accepted": 0}, {"atoms": "Si2–F1", "group": "F", "length_ang": 1.634, "bond_order": 0.6, "charge": -0.6, "hydrogen_bonds_accepted": 0, "angle_from_the_leaving_atom": 87}, {"atoms": "Si2–F3", "group": "F", "length_ang": 1.647, "bond_order": 0.58, "charge": -0.61, "hydrogen_bonds_accepted": 0, "angle_from_the_leaving_atom": 171}, {"atoms": "Si2–F4", "group": "F", "length_ang": 1.621, "bond_order": 0.6, "charge": -0.59, "hydrogen_bonds_accepted": 0, "angle_from_the_leaving_atom": 92}, {"atoms": "Si2–O11", "group": "O(S)", "length_ang": 1.701, "bond_order": 0.6, "charge": -0.95, "hydrogen_bonds_accepted": 0, "angle_from_the_leaving_atom": 83}, {"atoms": "Si2–O14", "group": "OH₂", "length_ang": 2.887, "bond_order": 0.06, "charge": -0.74, "hydrogen_bonds_accepted": 1, "angle_from_the_leaving_atom": 90}]}, {"from": "intermediate 3", "to": "an adduct", "point": "saddle 4", "what": "Between the two ends of its descents, Si2–O10 breaks.", "unstable_mode_per_cm": "45i", "that_mode_mostly_changes": ["Si2–O10"], "free_energy_at_25_C_kJ_per_mol": {"ωB97M-V": 26.5, "PBE0-D3(BJ)": 30.8, "r²SCAN-D4": 26.5, "LC-ωPBE-D3(BJ)": 25.8, "ωB97M-V in C-PCM": 28.6}, "energy_without_thermal_terms_by_ωB97M-V_kJ_per_mol": -49.2, "centre": "Si2", "centre's_charge": 2.02, "centre's_neighbours": [{"atoms": "Si2–N5", "group": "NH₂(Si), which leaves", "length_ang": 1.855, "bond_order": 0.55, "charge": -0.95, "hydrogen_bonds_accepted": 0}, {"atoms": "Si2–F1", "group": "F", "length_ang": 1.615, "bond_order": 0.61, "charge": -0.58, "hydrogen_bonds_accepted": 0, "angle_from_the_leaving_atom": 107}, {"atoms": "Si2–F3", "group": "F", "length_ang": 1.657, "bond_order": 0.57, "charge": -0.61, "hydrogen_bonds_accepted": 0, "angle_from_the_leaving_atom": 88}, {"atoms": "Si2–F4", "group": "F", "length_ang": 1.619, "bond_order": 0.63, "charge": -0.58, "hydrogen_bonds_accepted": 0, "angle_from_the_leaving_atom": 138}, {"atoms": "Si2–O10", "group": "O(S)", "length_ang": 3.051, "bond_order": 0.04, "charge": -1.02, "hydrogen_bonds_accepted": 0, "angle_from_the_leaving_atom": 68}, {"atoms": "Si2–O14", "group": "OH₂", "length_ang": 1.795, "bond_order": 0.49, "charge": -0.72, "hydrogen_bonds_accepted": 0, "angle_from_the_leaving_atom": 91}]}, {"from": "an adduct", "to": "intermediate 4", "point": "saddle 5", "what": "Between the two ends of its descents, Si2–O14 forms.", "unstable_mode_per_cm": "66i", "that_mode_mostly_changes": ["Si2–O14"], "free_energy_at_25_C_kJ_per_mol": {"ωB97M-V": 13.0, "PBE0-D3(BJ)": 18.2, "r²SCAN-D4": 10.3, "LC-ωPBE-D3(BJ)": 10.5, "ωB97M-V in C-PCM": 7.4}, "energy_without_thermal_terms_by_ωB97M-V_kJ_per_mol": -52.4, "centre": "Si2", "centre's_charge": 2.01, "centre's_neighbours": [{"atoms": "Si2–N5", "group": "NH₂(Si), which leaves", "length_ang": 1.918, "bond_order": 0.49, "charge": -0.95, "hydrogen_bonds_accepted": 0}, {"atoms": "Si2–F1", "group": "F", "length_ang": 1.622, "bond_order": 0.6, "charge": -0.59, "hydrogen_bonds_accepted": 0, "angle_from_the_leaving_atom": 91}, {"atoms": "Si2–F3", "group": "F", "length_ang": 1.648, "bond_order": 0.58, "charge": -0.61, "hydrogen_bonds_accepted": 0, "angle_from_the_leaving_atom": 172}, {"atoms": "Si2–F4", "group": "F", "length_ang": 1.631, "bond_order": 0.6, "charge": -0.59, "hydrogen_bonds_accepted": 0, "angle_from_the_leaving_atom": 87}, {"atoms": "Si2–O13", "group": "OH₂", "length_ang": 1.724, "bond_order": 0.57, "charge": -0.73, "hydrogen_bonds_accepted": 0, "angle_from_the_leaving_atom": 88}, {"atoms": "Si2–O14", "group": "OH₂", "length_ang": 2.852, "bond_order": 0.07, "charge": -0.71, "hydrogen_bonds_accepted": 1, "angle_from_the_leaving_atom": 88}]}, {"from": "intermediate 3", "to": "intermediate 6", "point": "saddle 6", "what": "Between the two ends of its descents, Si2–O11 breaks and H24 moves from O13 to O12.", "unstable_mode_per_cm": "46i", "that_mode_mostly_changes": ["Si2–O11"], "free_energy_at_25_C_kJ_per_mol": {"ωB97M-V": 19.9, "PBE0-D3(BJ)": 26.5, "r²SCAN-D4": 17.6, "LC-ωPBE-D3(BJ)": 19.7, "ωB97M-V in C-PCM": 19.3}, "energy_without_thermal_terms_by_ωB97M-V_kJ_per_mol": -54.1, "centre": "Si2", "centre's_charge": 1.97, "centre's_neighbours": [{"atoms": "Si2–N5", "group": "NH₂(Si), which leaves", "length_ang": 1.931, "bond_order": 0.47, "charge": -0.94, "hydrogen_bonds_accepted": 0}, {"atoms": "Si2–F1", "group": "F", "length_ang": 1.632, "bond_order": 0.58, "charge": -0.61, "hydrogen_bonds_accepted": 0, "angle_from_the_leaving_atom": 94}, {"atoms": "Si2–F3", "group": "F", "length_ang": 1.658, "bond_order": 0.55, "charge": -0.6, "hydrogen_bonds_accepted": 0, "angle_from_the_leaving_atom": 86}, {"atoms": "Si2–F4", "group": "F", "length_ang": 1.652, "bond_order": 0.57, "charge": -0.61, "hydrogen_bonds_accepted": 0, "angle_from_the_leaving_atom": 167}, {"atoms": "Si2–O11", "group": "O(S)", "length_ang": 2.469, "bond_order": 0.15, "charge": -0.98, "hydrogen_bonds_accepted": 0, "angle_from_the_leaving_atom": 80}, {"atoms": "Si2–O13", "group": "OH", "length_ang": 1.705, "bond_order": 0.62, "charge": -0.83, "hydrogen_bonds_accepted": 1, "angle_from_the_leaving_atom": 90}], "other_changing_bonds": [{"atoms": "O12–H24", "length_ang": 1.09, "bond_order": 0.55}, {"atoms": "O13–H24", "length_ang": 1.367, "bond_order": 0.28}]}, {"from": "intermediate 6", "to": "intermediate 5", "point": "saddle 7", "what": "Between the two ends of its descents, Si2–O14 forms.", "unstable_mode_per_cm": "59i", "that_mode_mostly_changes": ["Si2–O14"], "free_energy_at_25_C_kJ_per_mol": {"ωB97M-V": 21.8, "PBE0-D3(BJ)": 27.2, "r²SCAN-D4": 19.2, "LC-ωPBE-D3(BJ)": 22.3, "ωB97M-V in C-PCM": 25.3}, "energy_without_thermal_terms_by_ωB97M-V_kJ_per_mol": -56.2, "centre": "Si2", "centre's_charge": 1.99, "centre's_neighbours": [{"atoms": "Si2–N5", "group": "NH₂(Si), which leaves", "length_ang": 1.962, "bond_order": 0.46, "charge": -0.94, "hydrogen_bonds_accepted": 0}, {"atoms": "Si2–F1", "group": "F", "length_ang": 1.625, "bond_order": 0.59, "charge": -0.6, "hydrogen_bonds_accepted": 0, "angle_from_the_leaving_atom": 92}, {"atoms": "Si2–F3", "group": "F", "length_ang": 1.658, "bond_order": 0.57, "charge": -0.62, "hydrogen_bonds_accepted": 0, "angle_from_the_leaving_atom": 171}, {"atoms": "Si2–F4", "group": "F", "length_ang": 1.646, "bond_order": 0.57, "charge": -0.59, "hydrogen_bonds_accepted": 0, "angle_from_the_leaving_atom": 86}, {"atoms": "Si2–O13", "group": "OH", "length_ang": 1.681, "bond_order": 0.67, "charge": -0.84, "hydrogen_bonds_accepted": 1, "angle_from_the_leaving_atom": 89}, {"atoms": "Si2–O14", "group": "OH₂", "length_ang": 2.813, "bond_order": 0.07, "charge": -0.7, "hydrogen_bonds_accepted": 1, "angle_from_the_leaving_atom": 81}]}], "net_reaction": {"about": "That bond's reaction with the neutral reagent, between separate molecules in the continuum with no explicit water, each at 1 mol/L but for water, which is pure. Against eight measured equilibria, ωB97M-V's net reactions are 28 kJ/mol (109%) too favourable for the four in which HF replaces a borate's OH, and 6 (47%) off on average for the rest.", "smiles": "F[Si](F)(F)N[SiH3] + O=S(=O)(O)O >> N[SiH3] + O=S(=O)(O)O[Si](F)(F)F", "free_energy_at_25_C_kJ_per_mol": {"ωB97M-V": 19.2, "PBE0-D3(BJ)": 21.3, "r²SCAN-D4": 14.8, "LC-ωPBE-D3(BJ)": 22.8, "CCSD(T)": 17.5, "ωB97M-V in C-PCM": 12.2}, "energy_without_thermal_terms_by_ωB97M-V_kJ_per_mol": 18.8}, "other_saddles_or_held_points": {"about": "These are the structures' own B3LYP-D4 energies, with no thermal terms, above the reactants' complex. None is on the paths above.", "list": [{"between": ["intermediate 6", "intermediate 4"], "is_a_saddle": true, "energy_kJ_per_mol": 2.4, "changing_bonds_ang": ["Si–O 2.28", "O–H 1.15", "O–H 1.29"]}, {"between": ["an adduct", "an adduct"], "is_a_saddle": true, "energy_kJ_per_mol": 6.2, "changing_bonds_ang": ["N–H 1.37", "O–H 1.17"]}, {"between": ["the products' complex", "intermediate 3"], "is_a_saddle": false, "energy_kJ_per_mol": 20.7, "changing_bonds_ang": ["Si–N 3.42"]}, {"between": ["the reactants' complex", "an adduct"], "is_a_saddle": true, "energy_kJ_per_mol": 27.3, "changing_bonds_ang": ["Si–O 3.24"]}]}, "starts_in_the_search": 8980, "doubts": ["Some of these results are doubtful; see the notes after them."], "series": ["Si–NHSiH₃, with NH₂ or F on the centre, in which what changes is the number of F groups on the centre", "Si–NHSiH₃, with OH or F on the centre, in which what changes is the number of F groups on the centre", "SiF–NHSiH₃, with F or NHSiH₃ on the centre, in which what changes is the number of NHSiH₃ groups on the centre", "SiF₃ bound to N, in which what changes is the group that leaves", "SiF₃ bound to SiH₃ through a bridge, in which what changes is the bridge", "SiF₃–NHSiH₃ with each etchant"], "structures_ang": {"the separate cluster": ["F -2.493 -0.786 0.443", "Si -0.960 -1.150 0.191", "F -0.866 -1.523 -1.352", "F -0.737 -2.488 1.025", "N 0.131 0.044 0.590", "Si 0.981 1.204 -0.412", "H 0.312 0.137 1.595", "H 0.671 2.580 0.040", "H 0.517 0.998 -1.800", "H 2.444 0.985 -0.320"], "the reactants' complex": ["F -2.333 2.220 -0.980", "Si -1.877 1.750 0.469", "F -0.556 2.570 0.798", "F -2.982 2.312 1.473", "N -1.750 0.092 0.680", "Si -2.897 -0.987 1.473", "O 1.524 -0.651 -2.983", "S 0.135 -0.097 -2.432", "O -0.593 0.257 -3.630", "O 0.458 1.070 -1.583", "O -0.463 -1.166 -1.636", "O 2.167 0.755 0.363", "O 0.779 -0.142 2.280", "O 3.251 -1.232 -0.977", "H -1.232 -0.388 -0.078", "H -4.138 -1.153 0.680", "H -2.218 -2.293 1.616", "H -3.229 -0.415 2.796", "H 2.149 -0.912 -2.246", "H -0.122 -0.101 1.894", "H 1.484 0.948 -0.361", "H 2.712 -0.006 -0.006", "H 0.756 0.449 3.050", "H 1.637 0.400 1.187", "H 4.179 -1.162 -1.258", "H 3.160 -2.120 -0.590"], "saddle 1": ["F 1.050 -3.019 -1.432", "Si 0.125 -1.688 -1.263", "F -1.007 -2.037 -2.337", "F 1.165 -0.622 -1.845", "N -0.179 -1.770 0.410", "Si 0.211 -3.135 1.460", "O -0.134 2.005 -2.259", "S -1.481 1.449 -1.637", "O -1.925 2.413 -0.630", "O -1.156 0.167 -0.988", "O -2.363 1.325 -2.776", "O 0.947 0.630 1.503", "O -1.177 1.869 1.951", "O 1.871 2.053 -0.491", "H -1.012 -1.254 0.703", "H -0.303 -2.774 2.800", "H 1.678 -3.314 1.501", "H -0.426 -4.393 1.003", "H 0.609 2.039 -1.585", "H -1.528 2.077 1.049", "H 1.372 1.161 0.752", "H 0.687 -0.254 1.122", "H -1.849 1.312 2.375", "H 0.040 1.131 1.733", "H 2.118 2.953 -0.217", "H 2.669 1.678 -0.902"], "intermediate 1": ["F -1.510 -2.296 -2.647", "Si -0.507 -1.350 -1.710", "F 0.193 -0.681 -3.014", "F -1.768 -0.451 -1.168", "N 0.138 -2.642 -0.813", "Si 1.295 -2.671 0.483", "O 1.818 1.465 0.509", "S 1.503 0.954 -0.827", "O 0.696 2.029 -1.588", "O 2.639 0.626 -1.642", "O 0.576 -0.216 -0.621", "O -1.150 3.123 -0.313", "O 0.192 0.890 2.442", "O -1.996 0.975 1.203", "H -0.241 -3.554 -1.067", "H 0.829 -1.958 1.699", "H 2.615 -2.118 0.099", "H 1.472 -4.104 0.833", "H -2.020 0.337 0.461", "H -0.079 2.485 -1.020", "H -1.560 2.471 0.303", "H -0.815 3.842 0.247", "H 0.867 1.113 1.712", "H -0.751 0.876 1.987", "H -2.826 0.871 1.696", "H 0.389 -0.014 2.755"], "saddle 2": ["F -2.732 0.927 -1.819", "Si -2.077 0.928 -0.339", "F -1.465 2.339 0.173", "F -3.540 1.238 0.394", "N -1.851 -0.577 0.568", "Si -1.180 -2.050 -0.211", "O 1.511 0.201 -2.430", "S 0.625 1.315 -1.824", "O 0.064 2.060 -2.917", "O 1.406 2.070 -0.863", "O -0.444 0.520 -1.085", "O 2.024 0.563 1.404", "O -0.255 -0.100 2.471", "O 2.851 -1.052 -0.707", "H -2.713 -0.809 1.074", "H 0.281 -2.079 -0.018", "H -1.809 -3.182 0.506", "H -1.538 -2.095 -1.643", "H 2.068 -0.335 -1.707", "H -1.007 -0.293 1.585", "H 2.682 0.932 2.014", "H 1.854 1.261 0.731", "H -0.590 0.631 3.020", "H 0.644 0.191 2.094", "H 2.527 -1.965 -0.637", "H 2.663 -0.638 0.168"], "intermediate 2": ["F 1.075 2.194 1.045", "Si 1.196 1.597 -0.459", "F 0.494 2.938 -1.120", "F 2.595 1.856 -1.241", "N 2.006 0.014 0.321", "Si 2.279 -1.409 -0.781", "O -2.192 1.437 -1.034", "S -1.315 0.630 -1.879", "O -1.730 -0.768 -1.964", "O -1.016 1.227 -3.163", "O 0.072 0.516 -1.073", "O -1.583 -2.307 0.288", "O -0.560 -0.729 1.921", "O -2.027 1.288 1.694", "H 2.885 0.284 0.782", "H 1.087 -2.266 -0.692", "H 3.480 -2.106 -0.273", "H 2.505 -0.895 -2.144", "H -2.486 -2.543 0.551", "H 1.385 -0.287 1.088", "H -0.588 -1.089 2.825", "H -1.675 -1.786 -0.550", "H -1.161 0.141 1.883", "H -1.000 -1.436 1.255", "H -1.593 2.101 2.000", "H -2.135 1.396 0.718"], "held point 1": ["F -0.929 -2.477 0.338", "Si -0.955 -1.696 -1.032", "F -2.448 -1.330 -1.389", "F -0.465 -2.705 -2.152", "N -2.009 0.465 1.394", "Si -2.952 1.548 0.439", "O 0.021 -0.423 -0.942", "S 0.718 0.527 -2.098", "O -0.222 0.533 -3.195", "O 0.865 1.789 -1.398", "O 1.972 -0.152 -2.374", "O 2.872 -1.763 -0.289", "O 1.028 1.547 1.365", "O 1.810 -0.811 1.778", "H -2.434 0.061 2.228", "H -3.210 2.886 1.049", "H -2.252 1.783 -0.846", "H -4.272 0.915 0.191", "H 1.024 -1.349 1.983", "H -1.039 0.718 1.585", "H 2.665 -1.199 -1.069", "H 3.840 -1.778 -0.222", "H 1.621 2.210 1.752", "H 1.005 1.733 0.399", "H 2.255 -1.202 0.908", "H 1.491 0.171 1.599"], "the products' complex": ["F -0.233 0.760 3.724", "Si 0.098 0.657 2.131", "F 1.544 -0.118 2.461", "F -1.396 1.436 1.807", "N 2.489 0.410 -0.556", "Si 1.465 0.496 -2.075", "O 1.198 -1.987 0.128", "S -0.006 -2.132 0.940", "O -1.130 -2.681 0.158", "O 0.195 -2.839 2.188", "O -0.525 -0.674 1.276", "O -2.910 0.987 -0.386", "O -2.426 -1.196 -1.468", "O 0.934 1.842 1.310", "H 3.495 0.555 -0.718", "H 1.800 1.787 -2.704", "H 1.862 -0.661 -2.897", "H 0.072 0.434 -1.610", "H -2.606 -0.246 -1.007", "H 2.357 -0.521 -0.116", "H 2.165 1.108 0.150", "H -2.729 1.728 -0.987", "H -1.871 -1.047 -2.255", "H -1.888 -1.787 -0.822", "H 0.390 2.546 0.925", "H -2.345 1.142 0.405"], "intermediate 3": ["F -1.391 0.763 1.228", "Si -0.685 -0.764 1.218", "F -1.968 -1.476 0.442", "F -1.265 -1.176 2.726", "N 0.864 -0.013 2.104", "Si 2.213 0.712 1.123", "O 0.509 -2.566 -1.355", "S 0.306 -1.143 -1.674", "O -0.956 -0.944 -2.411", "O 1.438 -0.524 -2.334", "O 0.165 -0.407 -0.307", "O -1.174 2.650 -0.710", "O -1.907 1.404 -2.728", "O 0.243 -2.414 1.215", "H 0.511 0.696 2.761", "H 3.157 1.255 2.128", "H 2.859 -0.366 0.359", "H 1.670 1.807 0.303", "H -1.230 1.997 0.023", "H 1.258 -0.739 2.716", "H -1.537 1.806 -3.534", "H -0.231 2.879 -0.773", "H -1.577 1.972 -1.881", "H -1.512 0.459 -2.637", "H -0.172 -3.134 1.721", "H 0.412 -2.735 0.278"], "intermediate 4": ["F -1.271 -0.044 -0.191", "Si 0.007 -1.145 -0.135", "F 1.374 -2.070 0.011", "F -0.803 -2.252 -1.063", "N -0.715 -1.919 1.468", "Si -2.155 -1.130 2.258", "O 0.042 2.214 -1.887", "S -0.416 2.992 -0.731", "O -1.950 2.586 -0.501", "O 0.296 2.605 0.497", "O -0.470 4.415 -0.953", "O 3.244 -0.461 -2.016", "O 0.715 -0.320 -1.578", "O 0.839 0.113 0.990", "H 0.044 -1.992 2.159", "H -1.793 0.266 2.555", "H -3.290 -1.261 1.330", "H -2.396 -1.892 3.502", "H 1.797 0.007 1.125", "H -2.002 1.616 -0.357", "H 3.471 -1.133 -2.679", "H 3.569 0.376 -2.387", "H 0.447 0.631 -1.748", "H 1.719 -0.400 -1.754", "H 0.646 1.094 0.832", "H -0.949 -2.898 1.252"], "intermediate 5": ["F -0.478 0.754 0.637", "Si -1.217 -0.735 0.260", "F -1.880 -2.218 -0.132", "F -2.665 -0.203 0.911", "N -0.683 -1.396 1.989", "Si 0.971 -2.122 2.188", "O -0.346 1.802 -2.523", "S 0.286 2.927 -1.820", "O -0.564 3.154 -0.487", "O 1.649 2.585 -1.391", "O 0.193 4.189 -2.510", "O 2.305 0.120 -0.882", "O -1.789 -0.048 -1.388", "O 0.295 -1.192 -0.495", "H -1.389 -2.085 2.282", "H 1.050 -3.308 1.318", "H 1.960 -1.081 1.861", "H 1.073 -2.510 3.612", "H 1.377 -0.465 -0.703", "H -0.591 2.315 0.042", "H 2.826 0.120 -0.059", "H 2.056 1.082 -1.078", "H -1.217 0.647 -1.842", "H -2.705 0.279 -1.403", "H 0.274 -1.984 -1.051", "H -0.792 -0.626 2.663"], "intermediate 6": ["F -3.402 -0.631 0.233", "Si -2.009 0.120 0.604", "F -2.816 1.430 1.230", "F -1.345 -0.224 2.064", "N -1.090 -1.450 -0.076", "Si -1.560 -2.100 -1.712", "O 3.042 -0.400 -2.240", "S 2.107 0.176 -1.303", "O 1.765 -0.734 -0.185", "O 0.764 0.331 -2.143", "O 2.464 1.508 -0.820", "O 1.621 2.470 1.631", "O 1.414 0.087 2.274", "O -1.163 1.025 -0.500", "H -0.067 -1.280 -0.049", "H -0.365 -2.759 -2.275", "H -2.004 -0.967 -2.541", "H -2.649 -3.065 -1.471", "H 2.327 2.962 2.081", "H 1.495 1.144 2.120", "H 1.950 2.294 0.717", "H -1.345 1.978 -0.500", "H 0.468 -0.106 2.454", "H -1.233 -2.202 0.612", "H 0.026 0.690 -1.563", "H 1.604 -0.299 1.356"], "saddle 3": ["F 1.467 2.501 0.992", "Si 1.087 1.699 -0.380", "F 0.192 2.970 -0.924", "F 2.336 1.897 -1.395", "N 1.900 0.149 0.436", "Si 2.173 -1.312 -0.620", "O -2.309 1.256 -1.092", "S -1.314 0.544 -1.886", "O -1.608 -0.895 -1.988", "O -1.019 1.147 -3.168", "O 0.027 0.540 -1.030", "O -1.740 -2.319 0.161", "O -0.532 -1.068 1.919", "O -1.164 1.434 1.407", "H 2.779 0.441 0.881", "H 0.978 -2.163 -0.535", "H 3.351 -1.999 -0.047", "H 2.453 -0.854 -1.991", "H -2.678 -2.411 0.408", "H 1.297 -0.151 1.220", "H -0.705 -1.384 2.820", "H -1.701 -1.753 -0.690", "H -0.854 -0.122 1.875", "H -1.229 -1.790 0.955", "H -1.390 2.156 2.012", "H -1.794 1.487 0.658"], "saddle 4": ["F 2.617 1.011 -1.117", "Si 2.016 0.218 0.154", "F 2.869 1.069 1.291", "F 2.802 -1.139 0.556", "N 0.509 1.152 0.698", "Si 0.267 2.831 -0.018", "O 0.088 -2.897 0.233", "S -0.365 -2.579 1.608", "O -1.911 -2.231 1.484", "O 0.303 -1.382 2.107", "O -0.332 -3.725 2.490", "O -2.039 -0.027 0.067", "O -0.917 -0.039 -2.458", "O 1.011 -0.818 -0.913", "H -0.382 0.633 0.529", "H 0.044 2.616 -1.459", "H -0.922 3.372 0.665", "H 1.490 3.599 0.269", "H 0.307 -0.458 -1.551", "H -2.034 -1.403 0.916", "H -1.882 -0.072 -0.903", "H -2.818 0.537 0.196", "H -1.105 -0.659 -3.182", "H -0.830 0.835 -2.873", "H 0.658 -1.693 -0.510", "H 0.556 1.251 1.722"], "saddle 5": ["F 1.995 1.666 1.621", "Si 0.484 1.311 1.151", "F -0.160 1.195 2.662", "F -0.297 2.717 0.880", "N 0.999 1.348 -0.697", "Si 2.619 0.651 -1.189", "O -0.756 0.028 -2.587", "S -0.874 -1.351 -2.118", "O -2.219 -1.431 -1.284", "O -1.015 -2.352 -3.148", "O 0.222 -1.662 -1.166", "O -0.824 -1.811 2.707", "O 0.363 -0.404 1.021", "O -2.159 0.648 0.308", "H 0.262 0.958 -1.320", "H 3.596 1.734 -0.972", "H 2.508 0.296 -2.616", "H 2.895 -0.519 -0.342", "H -2.620 0.485 1.147", "H -2.274 -0.645 -0.645", "H -1.108 -2.636 2.278", "H -0.250 -2.088 3.440", "H -0.119 -0.977 1.764", "H 0.326 -0.927 0.136", "H -2.601 1.423 -0.075", "H 1.011 2.344 -0.954"], "saddle 6": ["F 1.135 -1.509 2.464", "Si 0.638 -0.261 1.539", "F 1.929 0.757 1.755", "F -0.221 0.581 2.671", "N 1.571 -0.881 -0.034", "Si 3.393 -0.820 -0.015", "O -2.143 2.312 -0.103", "S -0.837 2.315 -0.785", "O -1.028 1.505 -2.139", "O -0.435 3.633 -1.221", "O 0.187 1.604 -0.016", "O -2.912 0.325 1.341", "O -0.822 -0.874 0.908", "O -1.251 -1.117 -1.760", "H 1.242 -0.316 -0.830", "H 3.828 -1.724 -1.102", "H 3.856 -1.313 1.292", "H 3.793 0.569 -0.297", "H -2.131 -1.468 -1.978", "H -1.139 0.516 -1.987", "H -2.709 1.146 0.773", "H -3.661 -0.142 0.929", "H -0.904 -1.119 -0.045", "H -2.013 -0.278 1.215", "H -0.629 -1.603 -2.326", "H 1.262 -1.838 -0.251"], "saddle 7": ["F 2.895 0.706 1.592", "Si 1.292 0.655 1.329", "F 0.821 0.557 2.915", "F 0.834 2.235 1.295", "N 1.545 0.823 -0.610", "Si 1.449 2.463 -1.386", "O 0.058 -1.626 -1.430", "S -1.385 -1.789 -1.656", "O -1.992 -0.328 -1.733", "O -1.724 -2.395 -2.921", "O -2.031 -2.445 -0.501", "O -1.235 -2.094 1.925", "O 0.834 -0.948 1.113", "O -1.404 0.823 0.543", "H 2.465 0.409 -0.817", "H 0.058 2.933 -1.271", "H 1.814 2.256 -2.804", "H 2.426 3.342 -0.720", "H -1.934 0.424 1.252", "H -1.803 0.172 -0.871", "H -1.598 -2.283 0.984", "H -1.056 -2.948 2.360", "H -0.325 -1.606 1.753", "H 0.730 -1.298 0.200", "H -1.625 1.768 0.564", "H 0.891 0.194 -1.105"]}, "notes_on_the_results": {"doubts": ["By ωB97M-V, the way into intermediate 4 is within 4 kJ/mol of the highest top still to be crossed, so it's uncertain whether that minimum is reached. Without it the barrier is 47 kJ/mol.", "The highest point of the climb is held point 1, and no saddle, so the barrier is only a rough one."]}, "run_times": ["search by a learned potential (OrbMol-v2) plus a model of solvation (26 atoms): 829 s on 32 vCPUs (AMD EPYC).", "convergence of saddles, with the descents to their ends, by B3LYP-D4 in C-PCM water, in PySCF, 13 runs (26 atoms): 405 to 1,440 s each on 16 vCPUs (AMD EPYC, Intel Xeon).", "relaxation of the lowest candidates by B3LYP-D4 in C-PCM water, in PySCF, 10 runs (26 atoms): 42 to 634 s each on 16 vCPUs (AMD EPYC, Intel Xeon).", "vibrations by B3LYP-D4 in C-PCM water, in PySCF, 16 runs (26 atoms): 463 to 1,081 s each on 32 vCPUs (AMD EPYC, Intel Xeon).", "def2-TZVPD single points in PySCF, in four functionals in SMD water, and in ωB97M-V also in C-PCM and a vacuum, 21 runs (26 atoms): 628 to 891 s each on 8 vCPUs (AMD EPYC, Intel Xeon).", "search by a learned potential (OrbMol-v2) plus a model of solvation, 5 runs (16 to 26 atoms): 189 to 1,151 s each on 16 vCPUs (AMD EPYC, Intel Xeon).", "search by a learned potential (OrbMol-v2) plus a model of solvation, 4 runs (7 to 10 atoms): 22 to 242 s each on 4 vCPUs (AMD EPYC).", "relaxation of the lowest candidates by B3LYP-D4 in C-PCM water, in PySCF, 6 runs (7 to 16 atoms): 19 to 310 s each on 4 vCPUs (AMD EPYC, Intel Xeon).", "vibrations by B3LYP-D4 in C-PCM water, in PySCF, 4 runs (7 to 10 atoms): 32 to 216 s each on 4 vCPUs (AMD EPYC).", "vibrations by B3LYP-D4 in C-PCM water, in PySCF, 2 runs (16 atoms): 167 to 191 s each on 16 vCPUs (AMD EPYC, Intel Xeon).", "def2-TZVPD single points in PySCF, in four functionals in SMD water, and in ωB97M-V also in C-PCM and a vacuum, 6 runs (7 to 16 atoms): 45 to 279 s each on 4 vCPUs (AMD EPYC)."]}